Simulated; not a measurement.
{"case": "In in place of Si at the interface of SiO₂ on Si(111), graded model", "method": "The results below are calculated by density functional theory, and not measured. Each follows the name of its functional. The learned potential PET-MAD relaxed 254 starting structures. From its lowest, undistorted sites and displacements of the best, r²SCAN in our DFT code (PAW, 500 eV, Gaussian smearing of 0.1 eV) relaxed 32 to 0.02 eV/Å on a shifted 3×3 k-mesh, and gave the listed sites' values on 6×6. The slab has a dipole correction. Its two ends are held, at the distance that PET-MAD's relaxation or else the clean cell gave, unless r²SCAN's stress across it was over 0.3 GPa and so reset that. HSE06, also in our DFT code, ran on the whole cell at r²SCAN's structures. Its value is its difference from r²SCAN on 3×3, added to r²SCAN's. Taking that on 2×2 instead moves the energies and shifts that are given by up to 0.01 eV. For the lower density, only each region's lowest site, and any undistorted rival of a distorted one, were relaxed again by r²SCAN in a wider cell, with spin where they had it and values on 3×3. The meshes leave a change of under about 0.03 eV between the densities unresolved. A site has spin only where a moment is given. Nothing has spin–orbit coupling.", "check_against_measurements": "This method failed its check against measurements: at Si/SiO₂, r²SCAN missed six segregation energies from silicon's interior by 0.46 eV (root mean square), binding all five donors and acceptors 0.4 to 0.5 eV too weakly, and HSE06 did no better. Four energies that involve the oxide's interior put the dopant 2.5 to 4.6 eV too high there, and five potential steps missed measured changes in the band offset, mostly at unknown densities of dopant, by 1.06 eV, against 0.64 eV for guessing no change. No measurement tested the offsets themselves, which site is lowest, or any interface but SiO₂ on Si and on SiC.", "numerical_checks": "In 13 cases at insulators, r²SCAN single points in VASP came within 0.06 eV of our DFT code's for one segregation energy each and any shift, and a finer k-mesh moved those by up to 0.03 eV. A longer search found one lower site for that energy, of N by 0.18 eV, and a form of Se in Si that only a dense sheet can take.", "limits": "This is one ordered interface at 0 K, with one dopant atom in each cell. It has no steps, dislocations, vacancies, clusters or second phases, which can dominate a real sample, and nothing tests whether so much of the dopant would dissolve.", "interface": "Calculated figures here are r²SCAN's, unless another method is named. The slab has 31 Å of Si(111), at r²SCAN's lattice constant (a = 5.444 Å), under 14 Å of SiO₂. The oxide is one small network of SiO₄ tetrahedra, of about 2.1 g/cm³ on average, which stands in for the glass but repeats with the cell. The middle of its widest cage is about 3.1 Å from the nearest atom. No bond dangles, and hydrogen closes both outer faces. The cell has four Si atoms that bond both to O and to the semiconductor, with which they are counted. They lie over 2.3 Å of height, and of them two have one O neighbour and two have three O neighbours. One O atom bridges two of them. It is from 256 networks that were annealed by switching bonds under a model of springs. Of the denser ones with this bonding, the learned potential PET-MAD picked and annealed four of low energy, and r²SCAN's energies chose among those. A real interface has many local structures, and this is only one. It was relaxed in r²SCAN with its top free, and its outer atoms at both ends are held from then on. Two dozen coolings of 3 ps with PET-MAD, which began at 700 to 1900 K, all returned to it.", "definitions": "The segregation energy is that of the cell with In on the lowest site found at the interface, less that with it on the lowest found in one side's interior, both in place of Si. It is negative where the dopant prefers the interface, which reaches from about 3.8 Å under the boundary to 3.1 Å over it. The boundary is the height at which Si, below, meets SiO₂. The energies in sites count from that lowest site at the interface. Every cell is neutral and has one dopant, so in an interior too the dopants form a sheet. Its carriers can pass to the other side, 1 to 2 nm away, so that reference isn't a bulk crystal's at a set Fermi level. The shift, or potential step, is the rise that the dopant gives to the bands of SiO₂ against those of Si, from the electrostatic potential at each side's deep atoms. In was also tried in place of O or as an interstitial, with DFT only where the potential put that near the lowest. Sites that replace different atoms are compared at the chemical potentials that the crystals Si and SiO₂ set, which is the oxygen-poor limit, with silica or germania in the quartz form.", "dopant_density_in_1e14_per_cm2": 1.95, "segregation_energy_eV": {"from the interior of Si": {"r2SCAN": -0.09, "HSE06": -0.08}, "from the interior of SiO₂": {"r2SCAN": null, "HSE06": null}}, "potential_step_eV": {"r2SCAN": -0.05, "HSE06": -0.08}, "lowest_site_at_the_interface": {"relaxed_in": "r2SCAN", "place": "the third atomic layer of Si", "sort": "in place of Si", "height_over_the_boundary_A": -2.7, "neighbours": "4 Si at 2.53 to 2.54 Å", "replaces_atom": 7}, "partition_energy_eV": {"inside SiO₂ less inside Si": {"r2SCAN": null, "HSE06": null}}, "at_a_lower_density_in_r2SCAN": {"dopant_density_in_1e14_per_cm2": 0.49, "segregation_energy_eV": {"from the interior of Si": -0.07, "from the interior of SiO₂": null}, "potential_step_eV": 0.06, "neighbours_at_the_interface": "4 Si at 2.51 to 2.55 Å"}, "sites": [{"relaxed_in": "r2SCAN", "place": "the interior of Si", "sort": "in place of Si", "height_over_the_boundary_A": -14.4, "neighbours": "4 Si at 2.51 to 2.54 Å", "replaces_atom": 33, "counts_as_the_interface": false, "energy_eV": {"r2SCAN": 0.09, "HSE06": 0.08}, "raises_the_upper_ends_levels_against_the_lowers_by_eV": {"r2SCAN": 0.12}}, {"relaxed_in": "r2SCAN", "place": "the sixth atomic layer of Si", "sort": "in place of Si", "height_over_the_boundary_A": -8.1, "neighbours": "4 Si at 2.51 to 2.54 Å", "replaces_atom": 17, "counts_as_the_interface": false, "energy_eV": {"r2SCAN": 0.09}, "raises_the_upper_ends_levels_against_the_lowers_by_eV": {"r2SCAN": 0.14}}, {"relaxed_in": "r2SCAN", "place": "the third atomic layer of Si", "sort": "in place of Si", "height_over_the_boundary_A": -2.7, "neighbours": "4 Si at 2.52 to 2.54 Å", "replaces_atom": 5, "counts_as_the_interface": true, "energy_eV": {"r2SCAN": 0.12}, "potential_step_eV": {"r2SCAN": -0.1}}, {"relaxed_in": "r2SCAN", "place": "the third atomic layer of Si", "sort": "in place of Si", "height_over_the_boundary_A": -2.7, "neighbours": "4 Si at 2.52 to 2.56 Å", "replaces_atom": 8, "counts_as_the_interface": true, "energy_eV": {"r2SCAN": 0.08, "HSE06": 0.08}, "potential_step_eV": {"r2SCAN": -0.06, "HSE06": -0.1}}, {"relaxed_in": "r2SCAN", "place": "the third atomic layer of Si", "sort": "in place of Si", "height_over_the_boundary_A": -2.7, "neighbours": "4 Si at 2.53 to 2.54 Å", "replaces_atom": 7, "counts_as_the_interface": true, "energy_eV": {"r2SCAN": 0.0, "HSE06": 0.0}, "potential_step_eV": {"r2SCAN": -0.05, "HSE06": -0.08}}, {"relaxed_in": "r2SCAN", "place": "the second atomic layer of Si", "sort": "in place of Si", "height_over_the_boundary_A": -1.7, "neighbours": "4 Si at 2.50 to 2.54 Å", "replaces_atom": 93, "counts_as_the_interface": true, "energy_eV": {"r2SCAN": 0.23}, "potential_step_eV": {"r2SCAN": 0.22}}, {"relaxed_in": "r2SCAN", "place": "the first atomic layer of Si", "sort": "in place of Si", "height_over_the_boundary_A": -1.7, "neighbours": "1 O at 2.02 Å and 3 Si at 2.55 to 2.56 Å", "replaces_atom": 85, "counts_as_the_interface": true, "energy_eV": {"r2SCAN": 0.41}, "potential_step_eV": {"r2SCAN": 0.57}}, {"relaxed_in": "r2SCAN", "place": "the interior of SiO₂", "sort": "in place of Si", "height_over_the_boundary_A": 5.9, "neighbours": "4 O at 1.98 to 2.05 Å", "replaces_atom": 4, "largest_move_of_another_atom_A": 0.8, "moment_muB": {"r2SCAN": 0.6}, "counts_as_the_interface": false, "energy_eV": {"r2SCAN": 5.43}, "raises_the_upper_ends_levels_against_the_lowers_by_eV": {"r2SCAN": 2.24}}, {"relaxed_in": "r2SCAN", "place": "the interior of SiO₂", "sort": "in place of Si", "height_over_the_boundary_A": 6.7, "neighbours": "4 O at 1.99 to 2.05 Å", "replaces_atom": 89, "largest_move_of_another_atom_A": 0.6, "moment_muB": {"r2SCAN": 0.6}, "counts_as_the_interface": false, "energy_eV": {"r2SCAN": 5.42}, "raises_the_upper_ends_levels_against_the_lowers_by_eV": {"r2SCAN": 2.36}}, {"relaxed_in": "r2SCAN", "place": "the interior of SiO₂", "sort": "as an interstitial", "height_over_the_boundary_A": 9.7, "neighbours": "5 O at 2.83 to 3.39 Å", "moment_muB": {"r2SCAN": 0.8}, "counts_as_the_interface": false, "energy_eV": {"r2SCAN": 0.68}, "raises_the_upper_ends_levels_against_the_lowers_by_eV": {"r2SCAN": -1.96}}], "change_in_an_electrons_potential_energy": {"about": "In r²SCAN, with the dopant on that lowest site: the median over the other atoms in slices of 4 Å, against the deep atoms of Si.", "height_over_the_boundary_A": [-31, -26, -22, -18, -14, -9, -5, -2, 2, 6, 9, 13], "eV": [0.0, 0.0, 0.0, 0.0, 0.01, -0.01, -0.06, -0.14, -0.06, -0.05, -0.05, -0.05]}, "why_null": ["For r²SCAN's segregation energy from SiO₂, HSE06's segregation energy from SiO₂, r²SCAN's partition energy, HSE06's partition energy and the lower density's energy from SiO₂: inside SiO₂ the dopant trades charge with Si, so that its energy there is largely that of charging the slab, and depends on its depth."], "structures": {"about": "Cartesian positions in Å, both relaxed in r²SCAN. The doped one has the lowest site at the interface, and began from PET-MAD's relaxed structure. Atoms count from 1.", "cell": [[7.6995, 0.0, 0.0], [-3.8497, 6.668, 0.0], [0.0, 0.0, 60.2176]], "boundary_z": 38.9, "held_atoms": [73, 74, 75, 76, 77, 78, 79, 80, 81, 82, 83, 84, 88, 96, 98, 102, 103, 104, 105, 108, 119, 133, 134, 135], "clean": ["Si 3.789 2.244 37.041", "Si -1.295 5.736 52.048", "Si -1.685 6.192 42.658", "Si 0.857 3.783 44.767", "Si 0.052 4.453 36.279", "Si 3.838 4.460 36.265", "Si 5.787 1.191 36.308", "Si 1.938 1.031 36.270", "Si 0.026 4.449 33.906", "Si 3.858 4.452 33.897", "Si 5.790 1.135 33.926", "Si 1.940 1.076 33.901", "Si 3.856 2.221 33.125", "Si 1.939 5.578 33.122", "Si -1.907 5.536 33.100", "Si 0.024 2.221 33.125", "Si 3.861 2.222 30.768", "Si 1.938 5.566 30.765", "Si -1.909 5.547 30.750", "Si 0.017 2.223 30.769", "Si 0.015 0.002 29.978", "Si 1.938 3.340 29.984", "Si -1.912 3.325 29.975", "Si 3.861 0.002 29.975", "Si 0.012 0.001 27.621", "Si 1.936 3.336 27.625", "Si -1.913 3.329 27.619", "Si 3.861 0.001 27.619", "Si 0.010 4.445 26.836", "Si 3.861 4.446 26.837", "Si 5.786 1.109 26.831", "Si 1.935 1.114 26.836", "Si 0.009 4.445 24.479", "Si 3.859 4.445 24.479", "Si 5.784 1.110 24.475", "Si 1.934 1.113 24.479", "Si 3.859 2.223 23.692", "Si 1.934 5.556 23.692", "Si -1.916 5.558 23.694", "Si 0.009 2.223 23.692", "Si 3.858 2.223 21.335", "Si 1.933 5.556 21.335", "Si -1.917 5.557 21.336", "Si 0.008 2.223 21.335", "Si 0.007 0.001 20.550", "Si 1.932 3.334 20.549", "Si -1.918 3.335 20.550", "Si 3.857 0.001 20.550", "Si 0.006 0.000 18.193", "Si 1.931 3.334 18.192", "Si -1.919 3.335 18.193", "Si 3.855 0.001 18.193", "Si 0.005 4.446 17.407", "Si 3.855 4.446 17.407", "Si 5.780 1.112 17.407", "Si 1.930 1.112 17.407", "Si 0.004 4.446 15.050", "Si 3.853 4.446 15.050", "Si 5.778 1.112 15.050", "Si 1.928 1.112 15.050", "Si 3.853 2.223 14.264", "Si 1.928 5.557 14.264", "Si -1.922 5.557 14.264", "Si 0.003 2.223 14.264", "Si 3.851 2.223 11.908", "Si 1.926 5.557 11.908", "Si -1.923 5.557 11.908", "Si 0.001 2.223 11.908", "Si -3.849 6.669 11.122", "Si 1.926 3.335 11.122", "Si -1.924 3.335 11.122", "Si 0.001 6.669 11.122", "Si 0.000 0.000 8.771", "Si 1.925 3.334 8.771", "Si -1.925 3.334 8.771", "Si 3.850 0.000 8.771", "Si 0.000 4.445 7.985", "Si 3.850 4.445 7.985", "Si 5.775 1.111 7.985", "Si 1.925 1.111 7.985", "H 0.000 4.445 6.500", "H 3.850 4.445 6.500", "H 5.775 1.111 6.500", "H 1.925 1.111 6.500", "Si -1.904 5.469 37.110", "Si 3.105 3.646 46.582", "Si 1.947 5.629 37.051", "Si 0.080 0.818 52.317", "Si -2.746 5.653 45.387", "Si -0.093 1.109 43.765", "Si 3.566 2.228 39.372", "Si 1.337 6.177 42.765", "Si 0.084 2.233 37.060", "Si -0.803 4.765 47.230", "Si 5.786 0.023 39.936", "Si 1.693 5.577 51.479", "Si 1.680 5.871 48.412", "Si 5.804 2.817 51.201", "Si 5.242 2.240 48.218", "Si 0.310 2.206 39.399", "Si -1.910 4.358 40.043", "H 4.906 2.483 52.315", "H 0.330 1.313 53.677", "H -1.383 5.410 53.483", "H 1.671 4.153 51.835", "O -0.533 3.471 40.025", "O -1.376 3.331 47.708", "O 0.215 6.229 51.703", "O 5.087 2.383 49.819", "O 5.704 0.724 47.874", "O -1.918 5.229 41.394", "O 1.965 5.642 38.703", "O 1.986 2.980 45.621", "O 3.679 0.086 42.663", "O 2.537 4.843 47.514", "O -1.851 5.404 44.061", "O 4.409 3.483 40.011", "O 1.441 4.862 43.708", "O 2.789 6.329 52.411", "O 1.941 2.199 39.789", "O 1.048 0.706 42.669", "O 3.819 2.529 47.499", "O 0.120 5.420 48.374", "O 1.867 5.801 41.282", "O -1.902 5.364 38.763", "O -1.954 5.821 46.794", "O -0.049 2.699 43.995", "O 4.413 0.911 39.868", "O 6.118 0.715 43.301", "O 4.131 4.284 45.526", "O 0.046 4.585 45.885", "O 2.169 5.783 49.944", "O -0.477 2.026 51.377", "O -1.619 4.412 51.168", "O 1.471 0.231 51.704", "O 7.172 0.895 39.934", "O 0.210 0.306 45.146"], "doped": ["Si 3.667 2.299 37.106", "Si -1.295 5.736 52.049", "Si -1.680 6.200 42.646", "Si 0.863 3.789 44.766", "Si 0.074 4.414 36.226", "Si 3.844 4.438 36.212", "In 5.794 1.245 36.198", "Si 1.958 1.003 36.225", "Si 0.047 4.419 33.840", "Si 3.859 4.422 33.832", "Si 5.799 1.115 33.675", "Si 1.950 1.058 33.842", "Si 3.844 2.207 32.996", "Si 1.951 5.538 32.996", "Si -1.896 5.510 33.044", "Si 0.055 2.206 32.998", "Si 3.845 2.215 30.645", "Si 1.947 5.522 30.644", "Si -1.900 5.526 30.679", "Si 0.049 2.214 30.646", "Si 0.028 -0.021 29.885", "Si 1.946 3.322 29.818", "Si -1.903 3.307 29.885", "Si 3.867 -0.019 29.883", "Si 0.024 -0.019 27.523", "Si 1.944 3.320 27.476", "Si -1.905 3.315 27.523", "Si 3.866 -0.018 27.522", "Si 0.012 4.432 26.721", "Si 3.876 4.432 26.722", "Si 5.794 1.092 26.738", "Si 1.944 1.090 26.721", "Si 0.012 4.433 24.366", "Si 3.871 4.433 24.366", "Si 5.792 1.096 24.378", "Si 1.941 1.093 24.366", "Si 3.867 2.208 23.587", "Si 1.941 5.543 23.587", "Si -1.909 5.544 23.573", "Si 0.014 2.208 23.587", "Si 3.864 2.211 21.229", "Si 1.938 5.545 21.229", "Si -1.912 5.545 21.219", "Si 0.013 2.211 21.229", "Si 0.011 -0.010 20.440", "Si 1.938 3.323 20.445", "Si -1.912 3.322 20.440", "Si 3.864 -0.010 20.440", "Si 0.009 -0.008 18.084", "Si 1.935 3.325 18.087", "Si -1.915 3.324 18.084", "Si 3.861 -0.008 18.084", "Si 0.010 4.437 17.300", "Si 3.859 4.437 17.300", "Si 5.784 1.103 17.297", "Si 1.934 1.103 17.300", "Si 0.007 4.439 14.943", "Si 3.857 4.439 14.943", "Si 5.782 1.105 14.941", "Si 1.932 1.105 14.943", "Si 3.856 2.217 14.157", "Si 1.931 5.551 14.157", "Si -1.918 5.551 14.158", "Si 0.007 2.217 14.157", "Si 3.853 2.219 11.801", "Si 1.929 5.553 11.801", "Si -1.921 5.553 11.801", "Si 0.004 2.219 11.801", "Si -3.847 6.665 11.015", "Si 1.928 3.331 11.015", "Si -1.922 3.331 11.015", "Si 0.003 6.665 11.015", "Si 0.000 0.000 8.664", "Si 1.925 3.334 8.664", "Si -1.925 3.334 8.664", "Si 3.850 0.000 8.664", "Si 0.000 4.445 7.878", "Si 3.850 4.445 7.878", "Si 5.775 1.111 7.878", "Si 1.925 1.111 7.878", "H 0.000 4.445 6.393", "H 3.850 4.445 6.393", "H 5.775 1.111 6.393", "H 1.925 1.111 6.393", "Si -1.887 5.428 37.086", "Si 3.112 3.655 46.579", "Si 1.965 5.530 37.089", "Si 0.080 0.818 52.317", "Si -2.737 5.659 45.378", "Si -0.088 1.116 43.757", "Si 3.559 2.212 39.427", "Si 1.340 6.192 42.769", "Si 0.231 2.261 37.132", "Si -0.804 4.773 47.230", "Si 5.804 -0.009 39.929", "Si 1.693 5.577 51.479", "Si 1.684 5.878 48.410", "Si 5.804 2.817 51.201", "Si 5.241 2.247 48.221", "Si 0.358 2.187 39.461", "Si -1.889 4.326 40.054", "H 4.906 2.483 52.315", "H 0.330 1.313 53.677", "H -1.383 5.410 53.483", "H 1.671 4.153 51.835", "O -0.512 3.439 40.075", "O -1.381 3.346 47.721", "O 0.215 6.229 51.703", "O 5.082 2.382 49.823", "O 5.709 0.733 47.874", "O -1.899 5.246 41.371", "O 1.989 5.552 38.739", "O 1.995 2.989 45.617", "O 3.681 0.101 42.657", "O 2.542 4.854 47.509", "O -1.847 5.408 44.047", "O 4.435 3.446 40.062", "O 1.444 4.885 43.722", "O 2.789 6.329 52.411", "O 1.964 2.149 39.932", "O 1.043 0.704 42.656", "O 3.819 2.536 47.499", "O 0.124 5.430 48.370", "O 1.879 5.801 41.296", "O -1.883 5.284 38.733", "O -1.946 5.834 46.785", "O -0.032 2.707 43.981", "O 4.431 0.877 39.833", "O 6.117 0.735 43.300", "O 4.143 4.289 45.525", "O 0.039 4.574 45.885", "O 2.170 5.785 49.944", "O -0.477 2.026 51.377", "O -1.619 4.412 51.168", "O 1.471 0.231 51.704", "O 7.189 0.862 39.912", "O 0.216 0.311 45.136"]}, "run_times": ["r²SCAN relaxation in our DFT code, 41 runs (137 to 138 atoms): 70 to 863 s each on 16 vCPUs (AMD EPYC).", "search of the dopant's sites with the learned potential PET-MAD (137 atoms): 1,200 s on 16 vCPUs (AMD EPYC).", "r²SCAN single point in our DFT code, 24 runs (2 to 137 atoms): 4 to 242 s each on 16 vCPUs (AMD EPYC).", "r²SCAN single point in our DFT code, 6 runs (137 to 548 atoms): 180 to 584 s each on 32 vCPUs (AMD EPYC).", "HSE06 single point in our DFT code, 8 runs (137 atoms): 66 to 188 s each on 16 vCPUs (AMD EPYC).", "r²SCAN relaxation in our DFT code, 3 runs (548 atoms): 217 to 626 s each on 32 vCPUs (AMD EPYC).", "r²SCAN band edges of a bulk crystal in our DFT code, 2 runs (2 atoms): 4 to 5 s each on 16 vCPUs (AMD EPYC).", "HSE06 band edges of a bulk crystal in our DFT code (2 atoms): 6 s on 16 vCPUs (AMD EPYC)."]}